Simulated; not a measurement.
{"formula": "ZnIn2Te4", "space_group": "I-4", "property": "surface energy and band edges", "of": {"face": "(1 0 0)", "termination": "Te, with Te at 0.13 Å and ZnIn2 at 1.76 Å beneath it as cut"}, "method": {"name": "r²SCAN+rVV10 on a slab, with HSE06 for the band edges that are marked so", "program": "dft", "known_error": "In our tests on ten faces, ionisation energies were on average 0.4 eV off in HSE06 and 0.8 in r²SCAN, and up to 1.1 and 1.7 too low (MgO), and seven faces' affinities 0.3 and 0.4 eV off on average, and up to 0.9 and 1.2; the surface energy is untested."}, "notes": ["The band edges are the crystal's own, and leave out the face's states in the gap.", "The cut isn't flat, but goes round some atoms.", "The cut breaks 2.6 In–Te (2.81 Å) and 2.6 Zn–Te (2.66 Å) bonds per nm², for the two new faces together.", "The slab is bare and stoichiometric. A learned potential (PET-OMat) chose its cut and starting positions, from which r²SCAN+rVV10 relaxed it, with its middle held. A reconstruction may have been missed.", "The remaining notes are on the crystal's structure and ground state.", "The gap in r²SCAN+rVV10 is typically 20 to 30% too narrow, by our tests.", "With spin–orbit coupling a gap in r²SCAN+rVV10 is usually too narrow, so it needn't be nearer the real one than the gap without."], "values": {"surface_energy_J_per_m2": 0.51, "ionisation_energy_eV": 5.83, "electron_affinity_eV": 4.45, "ionisation_energy_hse06_eV": 6.05, "electron_affinity_hse06_eV": 4.32, "gap_at_face_eV": 1.06, "filled_surface_states_above_valence_top_eV": 0.32, "tensile_surface_stress_averaged_over_directions_N_per_m": 0.1, "outer_atoms_move_out_from_slab_middle_A": {"Te": 0.1}}, "structure": {"cell": {"a": 6.157, "c": 12.335}, "sites": [["Zn", "2a", 0, 0, 0], ["In", "2b", 0, 0, 0.5], ["In", "2c", 0, 0.5, 0.25], ["Te", "8g", 0.2134, 0.2648, 0.8676]], "relaxed_in": "r²SCAN+rVV10", "starting_structure": "a calculated one from the Materials Project", "slab": {"atoms": 42, "thickness_A": 18.5, "surface_cell": {"a": 6.16, "b": 12.34, "gamma": 90.0}}}, "ground_state": {"method": "r²SCAN+rVV10", "program": "dft", "energy_above_hull_meV_per_atom": 0, "magnetic_order": "none"}, "notes_on_the_results": {"notes": ["The values leave out spin–orbit coupling, which takes the crystal's gap from 1.37 to 1.10 eV, and can move both band edges."]}, "run_times": {"this_property": ["The learned potential PET-OMat, first guess at the structure, which DFT may not use (7 atoms): 10 s on 4 vCPUs (AMD EPYC).", "The learned potential PET-OMat, screening and relaxations of candidate slabs, 5 runs (at most 128 atoms): from 51 s (1 face) to 4.1 min (14 faces) on 16 vCPUs, summing to 9.1 min.", "r²SCAN+rVV10 single point, 27 runs: from 11 s (14 atoms, 32 k-points) to 7.9 min (84 atoms, 25 k-points, cell with vacuum) on 16 vCPUs, summing to 42 min.", "r²SCAN+rVV10 single point, 9 runs: from 4 s (7 atoms, 64 k-points) to 1.7 min (7 atoms, 960 k-points) on 4 vCPUs, summing to 5.0 min.", "r²SCAN+rVV10 relaxation in a fixed cell, 6 runs (cell with vacuum): from 31 s (28 atoms, 6 k-points, 5 steps) to 4.0 min (84 atoms, 4 k-points, 8 steps) on 16 vCPUs (AMD EPYC), summing to 10 min.", "r²SCAN+rVV10 single point with band energies, 3 runs (cell with vacuum): from 1.8 min (42 atoms, 8 k-points, bands at 14 k-points) to 6.7 min (84 atoms, 9 k-points, bands at 14 k-points) on 16 vCPUs (AMD EPYC), summing to 12 min.", "r²SCAN+rVV10 single point with band energies, 2 runs (7 atoms, bands at 1 k-point): 10 s (32 k-points) and 11 s (75 k-points) on 4 vCPUs (AMD EPYC).", "HSE06 single point with band energies (7 atoms, 75 k-points, bands at 3 k-points): 22 s on 16 vCPUs (AMD EPYC 9R45).", "HSE06 single point, 2 runs (cell with vacuum): 4.5 min (28 atoms, 2 k-points) and 55 min (42 atoms, 4 k-points) on 16 vCPUs (AMD EPYC).", "HSE06 single point (56 atoms, 4 k-points, cell with vacuum): 2.4 h on 32 vCPUs (Intel Xeon).", "Together these used 112 vCPU-hours.", "These runs were for 7 cuts of its faces together."]}}